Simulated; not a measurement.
{"formula": "AgInS2", "space_group": "I-42d", "property": "relaxed structure and ground state", "method": {"name": "RPBE", "program": "dft", "in_general": "The crystal is relaxed with density functional theory in a plane-wave PAW code, using RPBE, a GGA functional, with spin. DFT starts from a learned potential's guess (PET-MAD or PET-OMat) where that lies near the starting structure, and from the starting structure too where the guess goes far. A few collinear magnetic orders are tried wherever a moment survives, and the relaxation keeps the starting symmetry unless such an order lowers it. All this is at 0 K, for perfectly ordered crystals, without zero-point energy, spin–orbit coupling, a Hubbard U or long-range dispersion forces."}, "values": {"volume_Å3_per_atom": 26.39, "density_g_per_cm3": 4.51, "formation_energy_eV_per_atom": -0.42, "band_gap_eV": 0.45, "least_direct_gap_eV": 0.45, "magnetic_order": "none"}, "structure": {"cell": {"a": 6.026, "c": 11.63}, "sites": [["Ag", "4a", 0, 0, 0], ["In", "4b", 0, 0, 0.5], ["S", "8d", 0.2638, 0.25, 0.125]], "relaxed_in": "RPBE", "starting_structure": "a measured one from the Crystallography Open Database", "before_relaxation": {"space_group": "I-42d", "cell": {"a": 5.876, "c": 11.198}, "sites": [["Ag", "4a", 0, 0, 0], ["In", "4b", 0, 0, 0.5], ["S", "8d", 0.2639, 0.25, 0.125]]}}, "measured": ["Measured at an unlisted temperature: a = 5.876 Å and c = 11.198 Å (Vaipolin et al., Crystal Research and Technology, 1988; COD 1509402). The relaxed volume is 9.2% larger. In the measured cell, the relaxed fractional coordinates put every atom within 0.01 Å of its measured place."], "notes_on_the_results": {"notes": ["Relaxed AgInS₂: space group I-42d, 8 atoms in the primitive cell, 26.39 Å³ per atom, 4.51 g/cm³", "Neighbours: Ag has 4 S at 2.63 Å [AgS₄ tetrahedron]. In has 4 S at 2.53 Å [InS₄ tetrahedron]. S has 2 In at 2.53 Å and 2 Ag at 2.63 Å.", "Formation energy: −0.420 eV per atom, from fcc Ag (space group Fm-3m), tetragonal In (space group I4/mmm) and orthorhombic S₈ (space group Fddd).", "Magnetism: no moments survive from a start with parallel spins.", "Band gap (RPBE): 0.45 eV, direct, at Γ."]}, "run_times": {"this_calculation": ["RPBE single point, 3 runs (8 atoms): from 13 s (6×6×6 k-mesh) to 15 s (75 k-points, spin-polarised) on 4 vCPUs (Intel Xeon), summing to 41 s.", "RPBE relaxation (8 atoms, 5×5×5 k-mesh, 5 steps): 26 s on 4 vCPUs (Intel Xeon).", "RPBE single point with band energies, 2 runs (8 atoms, 5×5×5 k-mesh): 9 s (bands at 70 k-points) and 9 s (bands at 3 k-points) on 4 vCPUs.", "Together these used 5.7 vCPU-minutes."]}}